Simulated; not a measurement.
{"formula": "CrRh2Ir", "space_group": "Ama2", "property": "Bader charges", "method": {"name": "r²SCAN, with Bader's analysis of the density", "program": "our DFT code", "known_error": "In our tests on over 100 crystals, our DFT code's and VASP's mean charges of an element differed by 0.01 e in the median, and by about 0.3 e at most, in perchlorates, where our DFT code's match a calculation with all the electrons."}, "notes": ["A Bader charge is not an oxidation state: in a salt it's usually smaller, and in an alloy it also counts how the atoms share the space.", "Our own script averages the atoms' charges, and gives any maximum of the density on a bond between two like atoms of a non-metal or metalloid to those atoms.", "Electrons between the atoms, as in an electride, count as an atom's unless the density has a maximum there.", "The values leave out spin–orbit coupling.", "The remaining notes are on the crystal's structure and ground state.", "r²SCAN puts the magnetic metals Cr, Fe and Co too low in energy beside many of their compounds, so one that has been made can seem unstable, most of all where that element is among its competing phases.", "r²SCAN can give a metal moments that are too large, or that the real one lacks, and can choose the wrong order."], "caution": "The crystal's structure or ground state is in some doubt; see the notes after the results.", "values": {"mean_charges_e": {"Cr": 1.06, "Rh": -0.27, "Ir": -0.52}, "mean_basin_volumes_Å3": {"Cr": 9.2, "Rh": 14.4, "Ir": 16.2}}, "structure": {"cell": {"a": 4.299, "b": 9.343, "c": 5.406}, "sites": [["Cr", "4b", 0.25, 0.1663, 0], ["Rh", "4b", 0.25, 0.1684, 0.5002], ["Rh", "4b", 0.25, 0.4159, 0.2516], ["Ir", "4b", 0.25, 0.4157, 0.7475]], "relaxed_in": "r²SCAN", "starting_structure": "a calculated one from the Open Quantum Materials Database"}, "ground_state": {"method": "r²SCAN", "program": "our DFT code", "energy_above_hull_meV_per_atom": 25, "magnetic_order": "antiferromagnetic"}, "notes_on_the_results": {"notes": ["The remaining notes are on the crystal's structure and ground state.", "In its magnetic order, a distortion shifts atoms by up to 0.02 Å, which is averaged out in the structure that is given."]}, "run_times": {"this_property": ["Our DFT code, r²SCAN single point with Bader charges (16 atoms, 405 k-points, spin-polarised): 80 s on 16 vCPUs (AMD EPYC)."]}}